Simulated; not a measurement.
{"formula": "KTl3In2Br6", "space_group": "C2/m", "property": "electric field gradients and quadrupole couplings", "method": {"name": "r²SCAN+rVV10", "program": "dft", "known_error": "In our tests on 74 crystals, 83 quadrupole couplings of various elements lay typically 10% from the measured ones, and within 25% four times in five, though small ones can be far off."}, "notes": ["The gradients are for atoms at rest. Vzz is the tensor's principal value of largest size. A coupling is the size of eQVzz/h, for the isotope's tabulated quadrupole moment Q (Stone, IAEA, INDC(NDS)-0833, 2021). A site's number counts its element's sites in the structure's order.", "Spin–orbit coupling is left out, which can move the gradients at and beside Tl and In. In our tests it moved some heavy elements' by next to nothing, and Bi's in Bi₂Se₃ by over half.", "We haven't compared a gradient at Tl1 and Tl2 with measurement, so the known error doesn't cover it.", "The remaining notes are on the crystal's structure and ground state.", "Without spin–orbit coupling, the gap in r²SCAN+rVV10 of a halide of Tl or Pb is typically about 10% too narrow.", "With spin–orbit coupling a gap in r²SCAN+rVV10 is usually too narrow, so it needn't be nearer the real one than the gap without."], "caution": "Some of these results are doubtful; see the notes after them.", "values": {"sites": {"K": {"Vzz_1e21_V_per_m2": 0.12, "asymmetry": 0.79, "isotope": "39K", "quadrupole_coupling_size_MHz": 0.175, "highest_NQR_line_MHz": 0.096}, "Tl1": {"Vzz_1e21_V_per_m2": 2.06, "asymmetry": 0.6}, "Tl2": {"Vzz_1e21_V_per_m2": -1.13, "asymmetry": 0.16}, "In": {"Vzz_1e21_V_per_m2": -0.27, "asymmetry": 0.92, "isotope": "115In", "quadrupole_coupling_size_MHz": 5.04, "highest_NQR_line_MHz": 0.781}, "Br1": {"Vzz_1e21_V_per_m2": -3.28, "asymmetry": 0.03, "Vzz_axis": "along its bonds to K and Tl", "isotope": "79Br", "quadrupole_coupling_size_MHz": 24.5, "highest_NQR_line_MHz": 12.3}, "Br2": {"Vzz_1e21_V_per_m2": -3.62, "asymmetry": 0.08, "Vzz_axis": "along its bonds to K and Tl", "isotope": "79Br", "quadrupole_coupling_size_MHz": 27.0, "highest_NQR_line_MHz": 13.5}}}, "structure": {"cell": {"a": 8.071, "b": 13.949, "c": 8.034, "beta": 109.46}, "sites": [["K", "2a", 0, 0, 0], ["Tl", "2d", 0, 0.5, 0.5], ["Tl", "4h", 0, 0.1677, 0.5], ["In", "4g", 0, 0.3336, 0], ["Br", "4i", 0.2458, 0, 0.7508], ["Br", "8j", 0.2456, 0.165, 0.2437]], "relaxed_in": "r²SCAN+rVV10", "starting_structure": "a calculated one from the Alexandria database"}, "ground_state": {"method": "r²SCAN+rVV10", "program": "dft", "energy_above_hull_meV_per_atom": 42, "magnetic_order": "none"}, "notes_on_the_results": {"notes": ["By Löwdin's projections, Br1's p orbital along the axis of Vzz holds 1.85 electrons, and the two across it 1.78 each on average; Br2's p orbital along the axis of Vzz holds 1.85 electrons, and the two across it 1.78 each on average. These counts move charge from anions to cations, so they compare only between sites with like neighbours, and to about 0.03 electron. In our tests an imbalance of under 0.2 electron followed the gradient poorly.", "Where the asymmetry is near 1, Vzz's sign and axis say little."]}, "run_times": {"this_property": ["r²SCAN+rVV10 single point with electric field gradients (12 atoms, 96 k-points): 11 s on 16 vCPUs (Intel Xeon).", "r²SCAN+rVV10 single point (12 atoms, 96 k-points): 21 s on 16 vCPUs (Intel Xeon).", "Together these used 8.5 vCPU-minutes."]}}